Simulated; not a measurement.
{"formula": "HfRhAs", "space_group": "F-43m", "property": "band gap", "method": {"name": "HSE06, without phonons or spin–orbit coupling, but for the values that name the coupling", "program": "dft", "known_error": "In our tests on 13 compounds of Ru, Rh or Os without moments, to which it gave under 2.3 eV, HSE06's gap was always wider than the measured one, by 0.35 eV on average."}, "notes": ["The change that spin–orbit coupling makes to the gap is from HSE06 made self-consistent with it."], "values": {"band_gap_eV": 0.99, "gap_type": "direct", "valence_top_at": "Γ", "conduction_bottom_at": "Γ", "least_direct_gap_eV": 0.99, "band_gap_with_spin_orbit_eV": 0.98, "least_direct_gap_with_spin_orbit_eV": 0.98}, "structure": {"cell": {"a": 6.045}, "sites": [["Hf", "4a", 0, 0, 0], ["Rh", "4c", 0.25, 0.25, 0.25], ["As", "4b", 0.5, 0.5, 0.5]], "relaxed_in": "r²SCAN", "starting_structure": "a calculated one from the Alexandria database"}, "ground_state": {"method": "r²SCAN", "program": "dft", "energy_above_hull_meV_per_atom": 0, "band_gap_eV": 0.7, "band_gap_with_spin_orbit_eV": 0.69, "magnetic_order": "none"}, "run_times": {"this_property": ["HSE06 single point, 2 runs (3 atoms): 5 s (4×4×4 k-mesh) and 10 s (7×7×7 k-mesh) on 16 vCPUs (Intel Xeon).", "HSE06+SOC single point (3 atoms, 4×4×4 k-mesh): 17 s on 16 vCPUs (Intel Xeon).", "Together these used 8.5 vCPU-minutes."]}}